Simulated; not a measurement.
{"material": "ScGe on CdSe(10-10)", "family": "metallic compounds on III–V and II–VI semiconductors", "design": {"semiconductor": "CdSe", "face": "(10-10)", "contact": "ScGe"}, "name": "ScGe on CdSe(10-10)", "semiconductor": "CdSe", "semiconductor_face": "(10-10)", "contact": "ScGe", "contact_structure": "CrB type", "contact_space_group": "Cmcm", "spin": "none, so any magnetic order is left out", "terminating_element": null, "segregated_element": null, "method": "Periodic cells of alternating semiconductor and contact, each with two interfaces and its own orientation of the contact, which takes the strain. The learned potential PET-MAD chose each cell's endings and arrangement. Our DFT code then relaxed all but the semiconductor's middle in r²SCAN (PAW, 480 eV). A barrier joins r²SCAN's Fermi level to the bulk's HSE06 band edges through the electrostatic potential in that middle, with spin–orbit coupling in the valence edge. It and the interface energy are means of the cell's two interfaces. The interface energy is against the bulk semiconductor and the strained contact, whose strain energy is the learned potential's, at the chemical potentials given, which are in the middle of any range that is left free, and against the pure element for any added atoms. That with no reservoir has each cell at the potentials that favour it least, of those that the two crystals allow. A relaxation has settled once its forces are under 0.12 eV/Å and the next step promises under 0.03 eV, or once they are under 0.35 eV/Å and two steps have gained under 0.03 eV.", "check_against_measurements": {"summary": "This method failed its comparison with measurements on such contacts. Against 47 published barriers of cleanly laid contacts on III–V crystals, nearly all pure metals and two on an antimony-covered face, it was 0.30 eV off (root mean square), and 0.19 eV too low on average. The difference between two contacts on one crystal was 0.22 eV off, which is worse than the 0.17 eV of predicting none, though the difference between two semiconductors under one metal did beat that. These compounds, the ordered alloys and interface energies are unchecked. So these values are this method's, and aren't known to be a real contact's.", "properties": {}}, "notes": ["every interface is clean and at 0 K; the search lets the outer 3 to 4 Å of each crystal mix, which for a reactive metal can take up most or all of the contact, as that may be only 11 Å thick", "the search is short and can miss the lowest arrangement, and the barriers have no image lowering or band bending", "the k-mesh is shifted to leave out the zone's centre, so states at a band's very edge aren't sampled; a negative barrier means that the Fermi level lies in the band, and its size is rough", "VASP supplied the band edges' small steps from the k-mesh to the true extrema, and the spin–orbit shift", "the comparison with measurements above has no II–VI crystal; in a separate one, electron barriers on ZnS, ZnTe and CdTe were nearly 0.4 eV too low"], "caution": "Some of these results are doubtful; see the notes after them.", "electron_barrier_eV": -0.32, "hole_barrier_eV": 1.73, "hse06_band_gap_eV": 1.41, "interface_energy_J_per_m2": -1.47, "interface_energy_with_no_reservoir_J_per_m2": 0.28, "values_are": "means over the cells", "cells_without_a_result": 0, "barrier_standard_error_eV": 0.25, "barrier_standard_error_is": "from the difference between a cell's two interfaces", "chemical_potentials_against_the_elements_eV": {"Cd": -0.76, "Se": -0.76, "Sc": -0.91, "Ge": -0.91}, "cells": [{"contact_face": "(010)", "contact_strains_percent": [4.7, -2.6], "area_angstrom2": 61.6, "formula": "Cd24Ge16Sc24Se32", "electron_barrier_eV": -0.32, "hole_barrier_eV": 1.73, "interface_energy_J_per_m2": -1.47, "rough_electron_barriers_at_the_semiconductors_upper_and_lower_faces_from_the_field_in_its_middle_eV": [-0.56, -0.07], "k_mesh": [4, 4, 1], "largest_force_eV_per_angstrom": 0.068, "relaxation_settled": true, "thickest_mixed_layer_angstrom": 2.7, "contact_atoms": 40, "contact_atoms_over_3.6_angstrom_from_the_semiconductors": 24, "structure_from_the_learned_potential": {"lattice_angstrom": [[4.346, 7.089, 0.0], [-4.346, 7.089, 0.0], [-1.142, -0.492, 39.711]], "species": ["Ge", "Ge", "Ge", "Ge", "Sc", "Sc", "Sc", "Sc", "Sc", "Sc", "Se", "Se", "Se", "Se", "Sc", "Cd", "Se", "Cd", "Sc", "Se", "Cd", "Se", "Se", "Cd", "Cd", "Se", "Cd", "Se", "Cd", "Se", "Cd", "Se", "Cd", "Se", "Cd", "Se", "Cd", "Se", "Cd", "Se", "Cd", "Se", "Cd", "Se", "Cd", "Se", "Cd", "Se", "Cd", "Se", "Cd", "Se", "Cd", "Se", "Cd", "Se", "Se", "Se", "Cd", "Cd", "Cd", "Cd", "Se", "Se", "Sc", "Se", "Se", "Se", "Se", "Sc", "Sc", "Sc", "Sc", "Sc", "Sc", "Sc", "Ge", "Ge", "Ge", "Ge", "Ge", "Ge", "Ge", "Ge", "Sc", "Sc", "Sc", "Sc", "Sc", "Sc", "Sc", "Sc", "Ge", "Ge", "Ge", "Ge"], "cartesian_positions_angstrom": [[0.591, 12.132, -16.392], [-1.578, 8.595, -16.332], [1.708, 6.809, -16.318], [-0.522, 3.284, -16.312], [-1.033, 5.949, -15.983], [0.062, 0.618, -15.979], [2.21, 4.142, -15.963], [1.125, 9.475, -15.948], [-0.644, 3.293, -13.529], [1.807, 6.847, -13.397], [-0.821, 6.04, -13.378], [0.103, 0.683, -13.364], [2.057, 4.029, -13.304], [1.091, 9.415, -13.288], [-1.58, 8.538, -13.236], [0.442, 12.72, -11.196], [2.11, 6.553, -10.78], [-1.454, 4.081, -10.743], [1.668, 3.924, -10.599], [-1.804, 8.549, -10.625], [-2.138, 7.222, -8.257], [-2.177, 4.535, -8.135], [2.11, 4.223, -8.026], [2.144, 6.888, -8.057], [-0.159, 3.477, -6.827], [-0.026, 0.826, -6.972], [0.073, 10.614, -6.873], [0.035, 7.964, -6.923], [0.0, 14.177, -4.391], [0.0, 11.513, -4.391], [0.0, 7.088, -4.391], [0.0, 4.424, -4.391], [-2.173, 10.633, -3.136], [-2.173, 7.968, -3.136], [2.173, 10.633, -3.136], [2.173, 7.968, -3.136], [-2.173, 7.088, -0.627], [-2.173, 4.424, -0.627], [2.173, 7.088, -0.627], [2.173, 4.424, -0.627], [0.0, 10.633, 0.627], [0.0, 7.968, 0.627], [0.0, 3.544, 0.627], [0.0, 0.879, 0.627], [0.0, 7.088, 3.136], [0.0, 4.424, 3.136], [0.0, 14.177, 3.136], [0.0, 11.513, 3.136], [2.173, 10.633, 4.391], [2.173, 7.968, 4.391], [-2.173, 10.633, 4.391], [-2.173, 7.968, 4.391], [2.456, 7.014, 6.793], [2.158, 4.379, 6.99], [-2.211, 6.962, 6.82], [-2.323, 4.338, 6.981], [0.117, 7.822, 7.762], [0.105, 0.95, 8.223], [-0.115, 10.404, 8.236], [-0.089, 3.637, 8.213], [0.116, 7.105, 10.249], [3.239, 7.045, 10.36], [-0.46, 4.575, 10.712], [-0.851, 9.653, 10.854], [1.983, 4.624, 11.656], [-2.785, 7.945, 13.35], [2.484, 9.757, 13.38], [0.645, 6.396, 13.433], [-0.376, 11.824, 13.482], [-0.155, 9.082, 13.544], [-2.003, 5.389, 13.715], [3.269, 7.279, 13.809], [-2.73, 8.093, 16.033], [-1.668, 2.775, 16.062], [0.547, 6.342, 16.101], [-0.549, 11.67, 16.116], [-0.047, 9.004, 16.387], [-2.147, 5.439, 16.414], [3.256, 7.234, 16.482], [1.069, 3.67, 16.51], [-3.802, 6.331, 18.31], [-1.645, 9.876, 18.284], [-0.546, 4.551, 18.304], [1.61, 8.109, 18.316], [2.166, 5.456, 18.779], [-0.019, 1.889, 18.773], [1.079, 10.762, 18.751], [-1.1, 7.215, 18.758], [-3.8, 6.337, 21.056], [-1.642, 9.861, 21.056], [-0.552, 4.552, 21.073], [1.623, 8.102, 21.064], [2.171, 5.434, 21.537], [0.0, 1.9, 21.529], [1.066, 10.762, 21.522], [-1.089, 7.217, 21.526]]}, "structure_relaxed_in_r2scan": {"lattice_angstrom": [[4.346, 7.089, 0.0], [-4.346, 7.089, 0.0], [-1.136, -0.491, 39.68]], "species": ["Ge", "Ge", "Ge", "Ge", "Sc", "Sc", "Sc", "Sc", "Sc", "Sc", "Se", "Se", "Se", "Se", "Sc", "Cd", "Se", "Cd", "Sc", "Se", "Cd", "Se", "Se", "Cd", "Cd", "Se", "Cd", "Se", "Cd", "Se", "Cd", "Se", "Cd", "Se", "Cd", "Se", "Cd", "Se", "Cd", "Se", "Cd", "Se", "Cd", "Se", "Cd", "Se", "Cd", "Se", "Cd", "Se", "Cd", "Se", "Cd", "Se", "Cd", "Se", "Se", "Se", "Cd", "Cd", "Cd", "Cd", "Se", "Se", "Sc", "Se", "Se", "Se", "Se", "Sc", "Sc", "Sc", "Sc", "Sc", "Sc", "Sc", "Ge", "Ge", "Ge", "Ge", "Ge", "Ge", "Ge", "Ge", "Sc", "Sc", "Sc", "Sc", "Sc", "Sc", "Sc", "Sc", "Ge", "Ge", "Ge", "Ge"], "cartesian_positions_angstrom": [[0.584, 12.133, -16.348], [-1.578, 8.596, -16.282], [1.7, 6.812, -16.302], [-0.528, 3.282, -16.305], [-1.043, 5.954, -15.963], [0.081, 0.608, -15.955], [2.219, 4.145, -15.952], [1.098, 9.487, -15.938], [-0.664, 3.29, -13.535], [1.791, 6.85, -13.377], [-0.844, 6.018, -13.354], [0.076, 0.698, -13.336], [2.04, 4.036, -13.3], [1.096, 9.41, -13.292], [-1.579, 8.533, -13.283], [0.466, 12.649, -11.207], [1.984, 6.591, -10.758], [-1.454, 4.029, -10.719], [1.703, 3.959, -10.614], [-1.717, 8.613, -10.624], [-2.134, 7.24, -8.34], [-2.143, 4.549, -8.103], [2.119, 4.249, -7.992], [2.132, 6.916, -8.089], [-0.133, 3.453, -6.838], [-0.02, 0.808, -6.967], [0.085, 10.614, -6.912], [0.024, 7.966, -6.904], [0.0, 14.177, -4.391], [0.0, 11.513, -4.391], [0.0, 7.088, -4.391], [0.0, 4.424, -4.391], [-2.173, 10.633, -3.136], [-2.173, 7.968, -3.136], [2.173, 10.633, -3.136], [2.173, 7.968, -3.136], [-2.173, 7.088, -0.627], [-2.173, 4.424, -0.627], [2.173, 7.088, -0.627], [2.173, 4.424, -0.627], [0.0, 10.633, 0.627], [0.0, 7.968, 0.627], [0.0, 3.544, 0.627], [0.0, 0.879, 0.627], [0.0, 7.088, 3.136], [0.0, 4.424, 3.136], [0.0, 14.177, 3.136], [0.0, 11.513, 3.136], [2.173, 10.633, 4.391], [2.173, 7.968, 4.391], [-2.173, 10.633, 4.391], [-2.173, 7.968, 4.391], [2.448, 7.003, 6.817], [2.178, 4.365, 6.952], [-2.221, 6.971, 6.854], [-2.33, 4.333, 6.959], [0.116, 7.785, 7.779], [0.086, 0.938, 8.231], [-0.106, 10.379, 8.244], [-0.071, 3.64, 8.199], [0.044, 7.16, 10.328], [3.28, 7.008, 10.424], [-0.428, 4.592, 10.655], [-0.899, 9.714, 10.772], [1.975, 4.623, 11.726], [-2.76, 7.967, 13.353], [2.485, 9.779, 13.372], [0.645, 6.408, 13.424], [-0.361, 11.821, 13.502], [-0.152, 9.094, 13.612], [-2.008, 5.393, 13.735], [3.289, 7.3, 13.777], [-2.742, 8.105, 16.044], [-1.67, 2.774, 16.064], [0.561, 6.344, 16.092], [-0.556, 11.675, 16.125], [-0.057, 9.006, 16.398], [-2.145, 5.44, 16.439], [3.251, 7.231, 16.487], [1.066, 3.675, 16.468], [-3.801, 6.341, 18.304], [-1.658, 9.877, 18.282], [-0.538, 4.563, 18.292], [1.61, 8.113, 18.307], [2.158, 5.457, 18.785], [-0.031, 1.904, 18.774], [1.081, 10.765, 18.749], [-1.08, 7.222, 18.758], [-3.78, 6.336, 21.046], [-1.638, 9.865, 21.038], [-0.558, 4.559, 21.068], [1.614, 8.104, 21.062], [2.178, 5.441, 21.526], [-0.003, 1.903, 21.522], [1.068, 10.758, 21.51], [-1.086, 7.22, 21.513]]}}], "notes_on_the_results": {"notes": ["in cell 1 the two interfaces together are rich in the semiconductor's anions, as the search could choose among a face's endings and add atoms; a real contact with fewer to draw on could have another barrier", "at electron barriers under 0.16 eV the Fermi level is inside r²SCAN's own conduction band, whose electrons may hold the barrier up", "in its cell the two crystals have mixed, so the interface isn't abrupt: the barrier there is that of the mixed layer found, and not of the contact's own crystal and face, and the interface energy includes the heat of that reaction, as far as this thin cell and short search let it go", "the search could add or remove atoms at the chemical potentials given, as if from a reservoir, and the interface energy includes what that gained; had the two crystals been their only source, with pure elements left over, the same cells would give 0.28 J/m², or less if those elements reacted in turn", "the calculated gap is 0.2 to 0.4 eV narrower than the measured one"]}, "run_times": ["structure search with the learned potential PET-MAD (96 atoms): 854 s on 16 vCPUs (AMD EPYC).", "r²SCAN relaxation in our DFT code (96 atoms): 90 s on 16 vCPUs (AMD EPYC).", "r²SCAN single point in our DFT code (96 atoms): 537 s on 16 vCPUs (AMD EPYC)."]}